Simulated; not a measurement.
{"formula": "Hf3Ti", "space_group": "P6_3/mmc", "property": "electric field gradients and quadrupole couplings", "method": {"name": "r²SCAN", "program": "dft", "known_error": "In our tests on 74 crystals, 83 quadrupole couplings of various elements lay typically 10% from the measured ones, and within 25% four times in five, though small ones can be far off."}, "notes": ["The gradients are for atoms at rest. Vzz is the tensor's principal value of largest size. A coupling is the size of eQVzz/h, for the isotope's tabulated quadrupole moment Q (Stone, IAEA, INDC(NDS)-0833, 2021).", "Spin–orbit coupling is left out, which can move the gradients at and beside Hf. In our tests it moved some heavy elements' by next to nothing, and Bi's in Bi₂Se₃ by over half."], "caution": "Some of these results are doubtful; see the notes after them.", "structure": {"cell": {"a": 6.284, "c": 4.94}, "sites": [["Hf", "6h", 0.8301, 0.6602, 0.25], ["Ti", "2c", "1/3", "2/3", 0.25]], "relaxed_in": "r²SCAN", "starting_structure": "a calculated one from the Open Quantum Materials Database"}, "values": {"sites": {"Hf": {"Vzz_1e21_V_per_m2": 9.39, "asymmetry": 0.0, "isotope": "177Hf", "quadrupole_coupling_size_MHz": 765, "highest_NQR_line_MHz": 164}, "Ti": {"Vzz_1e21_V_per_m2": 1.84, "asymmetry": 0.0, "Vzz_axis": "along c", "isotope": "49Ti", "quadrupole_coupling_size_MHz": 11.0, "highest_NQR_line_MHz": 2.36}}}, "ground_state": {"method": "r²SCAN", "program": "dft", "energy_above_hull_meV_per_atom": 32, "magnetic_order": "none"}, "notes_on_the_results": {"notes": ["At Hf, a coarser mesh of k-points may change the gradient by up to a quarter, or by 0.04 × 10²¹ V/m² where it is small."]}, "run_times": {"this_property": ["r²SCAN single point with electric field gradients (8 atoms, 2,873 k-points): 17 s on 16 vCPUs (AMD EPYC).", "r²SCAN single point with electric field gradients (8 atoms, 1,300 k-points): 30 s on 4 vCPUs (AMD EPYC).", "Together these used 6.5 vCPU-minutes."]}}